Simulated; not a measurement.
{"formula": "CsNaSi2O5", "space_group": "Pna2_1", "property": "electric field gradients and quadrupole couplings", "method": {"name": "r²SCAN", "program": "dft", "known_error": "In our tests on 74 crystals, 83 quadrupole couplings of various elements lay typically 10% from the measured ones, and within 25% four times in five, though small ones can be far off."}, "notes": ["The gradients are for atoms at rest. Vzz is the tensor's principal value of largest size. A coupling is the size of eQVzz/h, for the isotope's tabulated quadrupole moment Q (Stone, IAEA, INDC(NDS)-0833, 2021). A site's number counts its element's sites in the structure's order.", "The remaining notes are on the crystal's structure and ground state.", "The gap in r²SCAN is typically 20 to 30% too narrow, by our tests."], "values": {"sites": {"Cs1": {"Vzz_1e21_V_per_m2": 10.0, "asymmetry": 0.24, "isotope": "133Cs", "quadrupole_coupling_size_MHz": 0.832, "highest_NQR_line_MHz": 0.177}, "Cs2": {"Vzz_1e21_V_per_m2": 10.4, "asymmetry": 0.67, "isotope": "133Cs", "quadrupole_coupling_size_MHz": 0.859, "highest_NQR_line_MHz": 0.175}, "Na1": {"Vzz_1e21_V_per_m2": -1.14, "asymmetry": 0.69, "Vzz_axis": "at 32° to its shortest bond (to O)", "isotope": "23Na", "quadrupole_coupling_size_MHz": 2.87, "highest_NQR_line_MHz": 1.55}, "Na2": {"Vzz_1e21_V_per_m2": -1.04, "asymmetry": 0.68, "Vzz_axis": "at 34° to its shortest bond (to O)", "isotope": "23Na", "quadrupole_coupling_size_MHz": 2.62, "highest_NQR_line_MHz": 1.41}, "Si1": {"Vzz_1e21_V_per_m2": -4.24, "asymmetry": 0.02}, "Si2": {"Vzz_1e21_V_per_m2": -4.71, "asymmetry": 0.01}, "Si3": {"Vzz_1e21_V_per_m2": -4.71, "asymmetry": 0.02}, "Si4": {"Vzz_1e21_V_per_m2": -4.23, "asymmetry": 0.04}, "O1": {"Vzz_1e21_V_per_m2": 7.91, "asymmetry": 0.34, "isotope": "17O", "quadrupole_coupling_size_MHz": 4.89, "highest_NQR_line_MHz": 1.44}, "O2": {"Vzz_1e21_V_per_m2": 3.68, "asymmetry": 0.11, "isotope": "17O", "quadrupole_coupling_size_MHz": 2.28, "highest_NQR_line_MHz": 0.682}, "O3": {"Vzz_1e21_V_per_m2": 8.58, "asymmetry": 0.08, "isotope": "17O", "quadrupole_coupling_size_MHz": 5.31, "highest_NQR_line_MHz": 1.59}, "O4": {"Vzz_1e21_V_per_m2": 8.33, "asymmetry": 0.22, "isotope": "17O", "quadrupole_coupling_size_MHz": 5.15, "highest_NQR_line_MHz": 1.53}, "O5": {"Vzz_1e21_V_per_m2": 3.89, "asymmetry": 0.06, "isotope": "17O", "quadrupole_coupling_size_MHz": 2.41, "highest_NQR_line_MHz": 0.723}, "O6": {"Vzz_1e21_V_per_m2": 3.9, "asymmetry": 0.07, "isotope": "17O", "quadrupole_coupling_size_MHz": 2.41, "highest_NQR_line_MHz": 0.723}, "O7": {"Vzz_1e21_V_per_m2": 8.29, "asymmetry": 0.22, "isotope": "17O", "quadrupole_coupling_size_MHz": 5.13, "highest_NQR_line_MHz": 1.52}, "O8": {"Vzz_1e21_V_per_m2": 3.72, "asymmetry": 0.11, "isotope": "17O", "quadrupole_coupling_size_MHz": 2.3, "highest_NQR_line_MHz": 0.689}, "O9": {"Vzz_1e21_V_per_m2": 8.57, "asymmetry": 0.08, "isotope": "17O", "quadrupole_coupling_size_MHz": 5.31, "highest_NQR_line_MHz": 1.59}, "O10": {"Vzz_1e21_V_per_m2": 7.95, "asymmetry": 0.33, "isotope": "17O", "quadrupole_coupling_size_MHz": 4.92, "highest_NQR_line_MHz": 1.45}}}, "structure": {"cell": {"a": 17.175, "b": 4.923, "c": 13.379}, "sites": [["Cs", "4a", 0.0172, 0.2439, 0], ["Cs", "4a", 0.2336, 0.7337, 0.3617], ["Na", "4a", 0.0959, 0.2453, 0.2688], ["Na", "4a", 0.1543, 0.739, 0.092], ["Si", "4a", 0.0255, 0.2753, 0.7198], ["Si", "4a", 0.1045, 0.7686, 0.8161], ["Si", "4a", 0.1452, 0.2224, 0.5445], ["Si", "4a", 0.2243, 0.7166, 0.641], ["O", "4a", 0.034, 0.5852, 0.7659], ["O", "4a", 0.063, 0.8078, 0.2154], ["O", "4a", 0.0655, 0.2833, 0.6085], ["O", "4a", 0.0805, 0.0854, 0.7916], ["O", "4a", 0.1171, 0.723, 0.931], ["O", "4a", 0.1325, 0.2673, 0.4296], ["O", "4a", 0.1691, 0.9057, 0.5692], ["O", "4a", 0.1874, 0.3013, 0.1452], ["O", "4a", 0.1844, 0.7084, 0.7523], ["O", "4a", 0.2159, 0.4067, 0.5944]], "relaxed_in": "r²SCAN", "starting_structure": "a measured one from the Crystallography Open Database"}, "ground_state": {"method": "r²SCAN", "program": "dft", "energy_above_hull_meV_per_atom": 0, "magnetic_order": "none"}, "run_times": {"this_property": ["r²SCAN single point with electric field gradients (72 atoms, 40 k-points): 51 s on 16 vCPUs (AMD EPYC)."]}}